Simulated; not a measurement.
{"formula": "Ni3P2", "space_group": "C2/m", "property": "surface energy and work function", "of": {"face": "(1 0 0)", "termination": "half a plane of Ni, with P at 0.73 Å beneath it as cut"}, "method": {"name": "r²SCAN on a slab", "program": "dft", "known_error": "In our r²SCAN tests, work functions were 0.2 eV too low on average and up to 0.7 (37 faces of 16 crystals), and five elements' mean surface energies within 21% of measurement; compounds' are untested."}, "notes": ["The slab has no spin, so any moment that Ni would take up at the face is left out.", "The surface stress is rough: in our test on one face of a metal, it went from 0.8 to 1.9 N/m with the mesh and the thickness.", "The cut leaves half of one plane on each side, and a face that ends in a whole plane can have very different values.", "The cut breaks 25.3 Ni–P (2.27 to 2.28 Å), 19.0 Ni–Ni (2.50 to 2.61 Å) and 6.3 P–P (2.50 Å) bonds per nm², for the two new faces together.", "The slab is bare and stoichiometric. A learned potential (PET-OMat) chose its cut and starting positions, from which r²SCAN relaxed it. A reconstruction may have been missed, and no other thickness was tried."], "caution": "Some of these results are doubtful; see the notes after them.", "structure": {"cell": {"a": 7.399, "b": 3.484, "c": 4.537, "beta": 91.31}, "sites": [["Ni", "2a", 0, 0, 0], ["Ni", "4i", 0.2909, 0, 0.732], ["P", "4i", 0.4012, 0, 0.2724]], "relaxed_in": "r²SCAN", "starting_structure": "a calculated one from the Alexandria database", "slab": {"atoms": 40, "thickness_A": 14.8, "surface_cell": {"a": 3.48, "b": 9.07, "gamma": 90.0}}}, "values": {"surface_energy_J_per_m2": 1.39, "work_function_eV": 4.96, "tensile_surface_stress_averaged_over_directions_N_per_m": -0.8, "outer_atoms_move_out_from_slab_middle_A": {"Ni": -0.95}}, "ground_state": {"method": "r²SCAN", "program": "dft", "energy_above_hull_meV_per_atom": 73, "magnetic_order": "none"}, "notes_on_the_results": {"notes": ["Relaxing forms new Ni–P bonds of 2.26 Å in place of severed ones.", "It moves Ni atoms by up to 1.0 Å, so the values are of a face that has rearranged, and may no longer end as it was cut."]}, "run_times": {"this_property": ["The learned potential PET-OMat, first guess at the structure, which DFT may not use (5 atoms): 11 s on 4 vCPUs (AMD EPYC).", "The learned potential PET-OMat, screening and relaxations of candidate slabs, 4 runs (at most 112 atoms): from 24 s (1 face) to 3.9 min (14 faces) on 16 vCPUs (AMD EPYC), summing to 6.5 min.", "r²SCAN relaxation in a fixed cell, 3 runs (cell with vacuum): from 17 s (15 atoms, 121 k-points, 5 steps) to 56 s (40 atoms, 44 k-points, 6 steps) on 16 vCPUs, summing to 2.1 min.", "r²SCAN single point, 6 runs: from 13 s (5 atoms, 3,840 k-points) to 92 s (30 atoms, 144 k-points, cell with vacuum) on 16 vCPUs, summing to 3.4 min.", "Together these used 3.2 vCPU-hours.", "These runs were for 3 cuts of its faces together."]}}